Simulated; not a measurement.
{"formula": "ZrTiBr6", "space_group": "P-1", "property": "relaxed structure and formation energy", "method": {"name": "r²SCAN+U+rVV10 (U = 1.4 eV on Ti)", "program": "dft", "known_error": "On oxides and halides with a U in our tests, it missed measured formation enthalpies by 0.03 eV per atom and volumes by 2% on average. Its competing phases and elements may have used any of our builds. Put on one zero, their energies agreed within 0.13 meV per atom in nine of ten, but about one magnetic run in fifty ended in another state."}, "notes": ["A learned potential took the relaxation's first steps, and DFT finished it. No distortion of lower symmetry was looked for, except any that an order of spins or orbitals brings, so the crystal may be unstable against one.", "The hull is built from a list of measured and predicted phases of these elements, in the same method. Most of those were relaxed by a learned potential and then loosely by DFT, which in a few left the potential's cell as it was.", "The energies of the metals with a U, and of O₂, F₂ and Cl₂, each have a shift that is fitted to measured formation enthalpies.", "A label such as Ti1 counts that element's sites, in the structure's order.", "The crystal's structure is within 0.1 Å of space group C2/m.", "In our tests on five chlorides and bromides, the gap in r²SCAN with a U was up to 1.5 eV too narrow.", "r²SCAN+U+rVV10 can choose the wrong magnetic order, or give one to a crystal that really has none.", "With a U, an order of the d orbitals can distort a crystal far more than it really does."], "caution": "Some of these results are doubtful; see the notes after them.", "values": {"formation_energy_eV_per_atom": -1.539, "energy_above_hull_meV_per_atom": 0, "band_gap_eV": 1.15, "gap_is_direct": false, "least_direct_gap_eV": 1.18, "density_g_per_cm3": 4.2, "volume_Å3_per_atom": 30.58, "magnetic_order": "ferrimagnetic", "kind_of_order_is_decided_in_this_method": true, "net_moment_μB_per_formula_unit": 0.0, "dimensions_of_bonding": 1, "is_polar": false, "nearest_neighbours_Å": {"Zr–Br": 2.63, "Ti–Br": 2.66}, "neighbours": {"Zr": "6 Br (2 at 2.63, 2 at 2.65 and 2 at 2.66 Å) and 2 Ti at 3.21 Å [ZrBr₆ octahedron]", "Ti1 and Ti2": "6 Br at 2.66 to 2.69 Å and 2 Zr at 3.21 Å [TiBr₆ octahedron, angles 86 to 94°]", "Br1, Br2, Br3, Br4, Br5 and Br6": "1 Zr at 2.63 to 2.66 Å and 1 Ti at 2.66 to 2.69 Å (Zr–Br–Ti 74°)"}, "lowest_mixture_of_other_formulas": [{"formula": "ZrBr4", "space_group": "P2/c", "share_of_atoms": 0.625, "formation_energy_eV_per_atom": -1.582, "structure_is_by_analogy": true}, {"formula": "TiBr2", "space_group": "P-3m1", "share_of_atoms": 0.375, "formation_energy_eV_per_atom": -1.465, "structure_is_from": "the Materials Project"}], "energy_above_that_mixture_meV_per_atom": -1}, "structure": {"cell": {"a": 6.633, "b": 9.222, "c": 9.238, "alpha": 76.96, "beta": 68.97, "gamma": 68.97}, "sites": [["Zr", "2i", 0.2446, 0.7516, 0.7486], ["Ti", "1a", 0, 0, 0], ["Ti", "1h", 0.5, 0.5, 0.5], ["Br", "2i", 0.0344, 0.9661, 0.2873], ["Br", "2i", 0.0356, 0.2849, 0.9671], ["Br", "2i", 0.0514, 0.6267, 0.6269], ["Br", "2i", 0.4436, 0.874, 0.8722], ["Br", "2i", 0.4689, 0.2138, 0.5337], ["Br", "2i", 0.4702, 0.5323, 0.214]], "relaxed_in": "r²SCAN+U+rVV10 (U = 1.4 eV on Ti)", "before_relaxation": {"source": "a calculated one from the Open Quantum Materials Database", "space_group": "P-31m", "cell": {"a": 6.906, "c": 6.134}, "sites": [["Zr", "1a", 0, 0, 0], ["Ti", "1b", 0, 0, 0.5], ["Br", "6k", 0.3118, 0, 0.2596]]}}, "notes_on_the_results": {"notes": ["The crystal's relaxation began in space group P-31m with 8 atoms in the primitive cell, and didn't keep that symmetry.", "Through its 6 Br, Zr shares faces with 2 Ti. Through its 6 Br, each Ti shares faces with 2 Zr.", "The strongest bonds, judged by their lengths, form chains, and the shortest contact between those is Br–Br at 3.88 Å.", "The formation energy is relative to ω-Zr (not its usual form), Ti's fitted energy and solid Br₂.", "Another structure of this formula, one from OQMD in space group P-31m, is level with the crystal, and has nearly the same volume.", "Its opposed Ti moments are equal, as in an antiferromagnet, and it counts as ferrimagnetic only because no symmetry relates their sites.", "Occupations of the d shells' natural orbitals, out of 1 for each spin, with U = 1.4 eV on Ti: Ti2, majority 0.99, 0.76, 0.19, 0.17, 0.06 and minority 0.16, 0.15, 0.06, 0.05, 0.04; Ti1, majority 0.99, 0.76, 0.19, 0.17, 0.06 and minority 0.16, 0.15, 0.06, 0.05, 0.04.", "The electrons with a U may settle in several states, and this is the lowest that a search found in this cell. The orbitals with a U have less symmetry than the starting structure, and the atoms were free to follow.", "The band gap is indirect, from Γ to the zone-boundary point k = (0.5, 0.5, 0.5). Both edges of the gap belong to the spin of the positive moments. The least direct gap within one spin lies at a point near k = (0.07, 0.29, 0.32). Here k is in the reciprocal axes of the conventional cell."]}, "run_times": {"relaxation_and_ground_state": ["The learned potential PET-MAD, first guess at the structure, which DFT may not use (8 atoms): 11 s on 4 vCPUs (Intel Xeon).", "r²SCAN+U+rVV10 single point (8 atoms, 4×4×4 k-mesh, spin-polarised): 55 s on 4 vCPUs (Intel Xeon).", "r²SCAN+U+rVV10 search for the lowest filling of the orbitals, 2 runs (spin-polarised, light settings): 3.6 min (8 atoms, 12 k-points) and 8.3 min (16 atoms, 8 k-points) on 4 vCPUs (Intel Xeon).", "r²SCAN+U+rVV10 single point, 5 runs (8 atoms): from 9 s (48 k-points, light settings) to 21 s (4×4×4 k-mesh, spin-polarised) on 4 vCPUs (Intel Xeon), summing to 65 s.", "r²SCAN+U+rVV10 single point, 18 runs (spin-polarised, light settings): from 6 s (8 atoms, 144 k-points) to 58 s (16 atoms, 64 k-points) on 16 vCPUs (Intel Xeon), summing to 4.3 min.", "r²SCAN+U+rVV10 relaxation, 9 runs: from 11 s (8 atoms, 90 k-points, spin-polarised, 7 steps) to 71 s (16 atoms, 96 k-points, spin-polarised, 2 steps) on 16 vCPUs, summing to 5.1 min.", "r²SCAN+U+rVV10 single point with band energies, 3 runs (16 atoms, 96 k-points, spin-polarised): from 31 s (bands at 60 k-points) to 58 s (bands at 91 k-points) on 16 vCPUs (Intel Xeon), summing to 2.1 min.", "Together these used 4.0 vCPU-hours."]}}